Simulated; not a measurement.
{"material": "amorphous HfO₂", "defect": "S in place of O", "method": "These results are calculated by density functional theory, in the hybrid HSE06 unless a key names another functional. The film is modelled by 6 periodic cells, with no surface, which were chosen from 12 for a low energy and a wide gap. First the learned potential PET-MAD-S 1.6 quenched them from the melt at about 70 K/ps, with springs to keep hot anions from pairing. r²SCAN then aged each by keeping whichever of over 100 local disturbances lowered it, and r²SCAN+rVV10 relaxed it to zero stress. Plain r²SCAN then relaxed its atoms once more. Each site is a random O atom of a cell. The film only relaxes about the defect, and isn't melted or annealed with it, so an impurity that was there during growth may be bonded otherwise. Our plane-wave PAW DFT code relaxed each charge at fixed volume and spin, first in r²SCAN (500 eV) from distorted starts and from the neighbouring charges' structures, and then in HSE06 (450 eV) from the best of those, at Γ. Spin–orbit coupling and zero-point motion are left out. Charged cells have Kumagai and Oba's correction, and vertical levels that of Gake et al., both in our own code, with the film's dielectric constants from perturbation theory in r²SCAN, at Γ in one to three of its cells.", "known_error": "In our tests, mostly on vacancies, H and main-group guests in oxides and nitrides, a site's thermodynamic level in HSE06 moved by 0.05 eV in VASP at the same structures (root mean square), by 0.2 in a cell four times as large, and by 0.2 with 60% more starts, which moved a mean of six sites by 0.1. Most hardly moved, and a few by 1 eV or more. Those starts moved HSE06's vertical levels by 0.4 eV, and formation energies in both HSE06 and r²SCAN by 0.2, apart from two sites in Si₃N₄. Where we compared them, HSE06's gaps of such cells lay from about 1.5 eV under measured ones (SiO₂ and AlN) to about 1 over (Nb₂O₅), so whether a level near an edge is in a real film's gap isn't settled.", "check_against_measurements": "In HSE06, eleven vertical levels in amorphous oxides were 0.9 eV from measured absorption, photoemission and detrapping energies (root mean square), which misses our bar of 0.6, though an absorption also has the attraction that these leave out. The error in a change was 1.2 eV, against 2.1 for predicting none. HSE06's thermodynamic levels in two silicate glasses failed against redox potentials in melts: under 80% of pairs were in order, and changes were worse than predicting none. A melt compensates each charge and these cells don't, and the errors follow the defect's charge, by about 1 eV for each unit.", "definitions": "A level is the Fermi level at which two relaxed charges are equal in energy, whatever barrier lies between them. A vertical level keeps the atoms of its first charge, and has no attraction between electron and hole. Each method's edges are its own highest filled and lowest empty levels of the same cell with nothing added. They can be tail states, and they and the film's own traps can lie on the miscoordinated atoms that a fast quench leaves. U is the level at which a charge gains an electron less that at which it loses one. It is given only at sites where every carrier is on or beside the defect, so its mean needn't be the difference of the mean levels. A carrier counts as spread if under about half of it lies in a sphere of 15 atoms' volume. So small a cell can't hold a shallow, hydrogen-like state. A state with no unpaired electron is spin-restricted. Each method has its own state of each charge, which is the lowest that it found, except that one with a spread carrier has to be 0.7 eV lower to count, and one with a carrier trapped elsewhere 0.5 eV. Charges that weren't tried can be lower, as the film itself can trap further carriers. A bond is any contact within 0.45 Å of the covalent radii's sum that no third atom bridges at over 80°. Formation energies have the Fermi level at the method's own valence edge, and exchange atoms with orthorhombic S₈ and O₂ molecules. They leave out what the glass itself gained, where undoing the defect shows a gain. An atom's spin or share is that in its Voronoi cell.", "charges_tried": ["+2", "+1", "0", "−1"], "site": "3 of 6", "place_angstrom": [10.72, 9.29, 1.93], "bonds_of_the_O_that_was_there_in_r2scan": "Hf at 2.18, Hf at 2.22, Hf at 2.27, Hf at 2.29 Å", "the_host_cells_atoms_by_number_of_bonds_in_r2scan": {"Hf": {"5": 1, "6": 13, "7": 21, "8": 1}, "O": {"2": 1, "3": 49, "4": 21, "5": 1}}, "structure_before_relaxing_made_from_the_r2scan_host": {"lattice_angstrom": [[10.938, -0.028, -0.03], [-0.025, 11.198, -0.152], [-0.032, -0.155, 10.97]], "positions_angstrom": {"Hf1": [6.68, 6.66, 3.52], "Hf2": [5.98, 1.16, 1.39], "Hf3": [10.53, 9.28, 6.73], "Hf4": [8.79, 0.35, 9.76], "Hf5": [5.12, 8.15, 1.07], "Hf6": [5.06, 5.29, 9.14], "Hf7": [2.03, 9.23, 1.51], "Hf8": [10.78, 1.2, 7.3], "Hf9": [0.88, 11.02, 4.26], "Hf10": [2.1, 4.07, 8.31], "Hf11": [7.64, 8.37, 9.2], "Hf12": [6.44, 10.15, 6.79], "Hf13": [2.28, 2.23, 1.56], "Hf14": [10.41, 8.07, 0.11], "Hf15": [1.04, 5.84, 5.53], "Hf16": [5.57, 2.1, 8.78], "Hf17": [10.15, 6.3, 8.27], "Hf18": [4.31, 5.18, 5.21], "Hf19": [4.87, 4.41, 1.29], "Hf20": [6.79, 6.37, 6.71], "Hf21": [10.22, 4.42, 2.96], "Hf22": [9.7, 7.99, 3.35], "Hf23": [2.2, 5.89, 10.92], "Hf24": [1.15, -0.02, 10.28], "Hf25": [4.48, 10.11, 9.85], "Hf26": [7.17, 3.62, 3.73], "Hf27": [3.73, 8.35, 4.34], "Hf28": [1.99, 2.65, 5.27], "Hf29": [8.8, 1.16, 4.87], "Hf30": [8.14, 5.59, 0.51], "Hf31": [3.17, 10.43, 6.83], "Hf32": [6.45, 10.24, 3.34], "Hf33": [9.12, 10.87, 1.59], "Hf34": [5.0, 1.33, 5.14], "Hf35": [8.44, 3.49, 8.12], "Hf36": [10.64, 3.07, 10.77], "O37": [4.13, 3.11, 4.81], "O38": [10.12, 0.3, 3.44], "O39": [2.72, 10.81, 8.86], "O40": [5.93, 8.7, 10.24], "O41": [3.45, 8.84, 10.97], "O42": [2.77, 8.72, 6.07], "O43": [6.44, 3.84, 8.11], "O44": [6.55, 6.6, 8.76], "O45": [6.88, 2.2, 5.1], "O46": [9.47, 10.98, 6.2], "O47": [2.85, 4.48, 1.15], "O48": [9.28, 4.02, 1.08], "O49": [10.67, 6.25, 3.95], "O50": [9.57, 6.83, 1.56], "O51": [7.49, 10.39, 8.51], "O52": [5.23, 0.78, 10.31], "O53": [7.72, 0.53, 11.42], "O54": [2.3, 9.81, 3.5], "O55": [0.19, 7.32, 6.65], "O56": [2.79, 6.46, 4.64], "O57": [10.61, 10.83, 8.56], "O58": [3.47, 7.97, 2.3], "O59": [5.57, 10.28, 1.34], "O60": [8.95, 9.64, -0.3], "O61": [5.37, 0.91, 7.2], "O62": [8.14, 7.46, 4.57], "O63": [7.1, 8.33, 7.02], "O64": [10.7, 9.17, 4.68], "O65": [1.09, 4.36, 10.06], "O66": [9.1, 3.02, 3.86], "O67": [0.47, 6.8, 9.77], "O68": [8.19, 9.33, 2.62], "O69": [4.89, 10.07, 5.2], "O70": [5.29, 7.09, 5.11], "O71": [1.27, 7.32, 1.15], "O72": [0.41, 4.92, 7.39], "O73": [1.51, 1.97, 10.61], "O74": [8.54, 5.43, 7.22], "O75": [4.37, 6.29, 0.14], "O76": [7.69, 0.67, 2.88], "O77": [10.01, 2.09, 9.04], "O78": [4.01, 3.38, 8.98], "O79": [9.32, 4.5, 9.63], "O80": [0.77, 4.07, 4.46], "O81": [5.13, 5.16, 3.13], "O82": [9.46, 8.28, 8.15], "O83": [4.26, 2.41, 1.27], "O84": [7.54, 1.86, 9.11], "O85": [6.68, 6.8, 1.4], "O86": [0.9, 9.48, -0.3], "O87": [7.26, 10.9, 5.1], "O88": [6.61, 5.03, 5.09], "O89": [9.15, 2.34, 6.62], "O90": [2.61, 4.49, 6.27], "O91": [5.66, 8.41, 3.12], "O92": [1.95, 1.58, 3.46], "O93": [3.05, 0.81, 5.67], "O94": [2.23, 11.33, 0.97], "O95": [5.2, 0.71, 3.31], "O96": [0.23, 1.56, 5.35], "O97": [3.02, 5.78, 8.99], "O98": [1.09, 10.68, 6.47], "O99": [4.92, 5.58, 7.08], "O100": [10.31, 0.84, 0.31], "O101": [0.56, 3.38, 1.78], "O102": [6.3, 4.62, -0.23], "O103": [8.11, 5.24, 2.87], "O104": [4.79, 9.66, 7.92], "O105": [6.48, 3.09, 1.97], "O106": [8.74, 6.89, 10.13], "O107": [1.59, 2.31, 7.4], "S108": [10.72, 9.29, 1.93]}}, "gap_in_hse06_ev": 5.76, "gap_in_r2scan_ev": 4.62, "levels": [{"charges": "+2/+1", "above_valence_edge_in_hse06_ev": 3.25, "below_conduction_edge_in_hse06_ev": 2.51, "above_valence_edge_in_r2scan_ev": 2.27}, {"charges": "+1/0", "above_valence_edge_in_hse06_ev": 1.93, "below_conduction_edge_in_hse06_ev": 3.83, "above_valence_edge_in_r2scan_ev": 1.21}, {"charges": "0/−1", "above_valence_edge_in_hse06_ev": 5.01, "below_conduction_edge_in_hse06_ev": 0.75, "above_valence_edge_in_r2scan_ev": 4.15, "notes_on_hse06": ["Here the spin changes on the atoms beside the S, and hardly on the S itself."]}, {"charges": "+2/0", "above_valence_edge_in_hse06_ev": 2.59, "below_conduction_edge_in_hse06_ev": 3.17, "above_valence_edge_in_r2scan_ev": 1.74}], "vertical_levels": [{"from_charge": "+1", "to_charge": "+2", "above_valence_edge_in_hse06_ev": 0.69, "below_conduction_edge_in_hse06_ev": 5.07}, {"from_charge": "+1", "to_charge": "0", "above_valence_edge_in_hse06_ev": 3.45, "below_conduction_edge_in_hse06_ev": 2.31}, {"from_charge": "0", "to_charge": "+1", "above_valence_edge_in_hse06_ev": 0.72, "below_conduction_edge_in_hse06_ev": 5.04}, {"from_charge": "−1", "to_charge": "0", "above_valence_edge_in_hse06_ev": 3.83, "below_conduction_edge_in_hse06_ev": 1.93}], "u_by_charge_in_hse06_ev": {"+1": -1.32, "0": 3.08}, "states_in_hse06": [{"charge": "+2", "unpaired_electrons": 0, "carriers": "on or beside the defect", "lowest_of_the_charges_tried_at_fermi_levels": "below 2.59 eV", "formation_energy_in_r2scan_ev": 0.84, "correction_included_in_hse06_ev": 0.46, "bonds_of_the_added_S": "O at 1.71, Hf at 2.55 Å", "new_bonds_between_anions": ["O64–S108 at 1.71 Å"], "unpaired_electrons_tried_in_either_method": [0, 2], "starts": {"HSE06": 1, "r²SCAN": 22}, "largest_force_ev_per_angstrom": 0.03, "relaxed_positions_of_atoms_that_moved_over_0.15_angstrom": {"Hf1": [6.35, 6.56, 3.47], "Hf3": [10.57, 9.25, 6.91], "Hf5": [5.33, 8.0, 0.89], "Hf7": [2.47, 9.27, 1.53], "Hf9": [1.07, 11.26, 4.2], "Hf12": [6.34, 10.05, 6.87], "Hf13": [2.31, 2.53, 1.52], "Hf14": [10.47, 7.9, 0.64], "Hf15": [0.98, 5.81, 5.71], "Hf17": [10.24, 6.28, 8.43], "Hf20": [6.97, 6.33, 6.62], "Hf22": [9.23, 7.36, 3.57], "Hf24": [1.06, -0.06, 10.48], "Hf25": [4.3, 10.2, 10.06], "Hf27": [3.45, 8.36, 4.61], "Hf29": [8.77, 0.96, 4.81], "Hf30": [7.86, 5.36, -0.03], "Hf31": [3.1, 10.64, 6.99], "Hf32": [6.13, 10.16, 3.4], "Hf35": [8.45, 3.44, 7.94], "O38": [10.21, 0.19, 3.38], "O39": [2.52, 10.74, 8.95], "O41": [3.52, 8.49, 10.91], "O42": [2.83, 8.85, 6.39], "O43": [6.46, 3.81, 7.87], "O44": [6.8, 6.31, 9.21], "O48": [9.06, 4.07, 0.98], "O49": [10.33, 5.96, 4.48], "O50": [10.17, 6.37, 1.93], "O54": [2.45, 9.88, 3.48], "O55": [0.43, 7.33, 6.98], "O56": [2.66, 6.47, 4.8], "O58": [4.07, 8.18, 2.51], "O59": [5.37, 10.31, 1.29], "O62": [7.68, 7.28, 4.91], "O63": [6.8, 8.2, 7.34], "O64": [9.9, 8.6, 5.04], "O66": [9.12, 2.94, 3.74], "O67": [0.48, 6.94, 9.99], "O68": [9.32, 8.85, 2.12], "O70": [5.09, 7.19, 4.93], "O71": [1.54, 7.48, 1.3], "O76": [7.68, 0.16, 2.91], "O80": [0.96, 4.14, 4.33], "O81": [4.89, 5.14, 3.17], "O82": [9.37, 8.14, 8.12], "O85": [6.48, 6.21, 1.31], "O86": [0.54, 9.82, 0.73], "O87": [7.2, 10.75, 5.13], "O88": [6.41, 4.97, 5.13], "O89": [9.12, 2.23, 6.52], "O91": [6.68, 8.36, 2.6], "O92": [1.99, 1.65, 3.3], "O94": [2.76, 11.08, 0.55], "O99": [4.99, 5.84, 7.11], "O102": [6.12, 4.19, -0.47], "O103": [8.14, 5.45, 3.18], "O104": [4.72, 9.91, 8.09], "O106": [8.81, 6.97, 10.52], "S108": [11.4, 8.76, 4.25]}}, {"charge": "+1", "unpaired_electrons": 1, "carriers": "on or beside the defect", "formation_energy_in_r2scan_ev": 3.11, "correction_included_in_hse06_ev": 0.16, "bonds_of_the_added_S": "Hf at 2.58, Hf at 2.67, Hf at 2.74, Hf at 2.91 Å", "atoms_with_most_spin": [{"atom": "S108", "spin": 0.49}, {"atom": "O64", "spin": 0.28, "from_the_added_atom_angstrom": 2.3, "bonds": "Hf at 1.95, Hf at 1.98 Å"}, {"atom": "O54", "spin": 0.12, "from_the_added_atom_angstrom": 2.5, "bonds": "Hf at 2.05, Hf at 2.08, Hf at 2.22 Å"}], "unpaired_electrons_tried_in_either_method": [1], "starts": {"HSE06": 1, "r²SCAN": 22}, "largest_force_ev_per_angstrom": 0.055, "relaxed_positions_of_atoms_that_moved_over_0.15_angstrom": {"Hf1": [6.4, 6.56, 3.46], "Hf5": [5.29, 8.01, 0.9], "Hf7": [2.43, 9.29, 1.56], "Hf9": [1.13, 11.2, 4.18], "Hf11": [7.69, 8.39, 9.35], "Hf13": [2.29, 2.56, 1.53], "Hf14": [10.47, 7.89, 0.67], "Hf15": [1.0, 5.82, 5.7], "Hf17": [10.24, 6.29, 8.4], "Hf20": [6.97, 6.36, 6.61], "Hf22": [9.33, 7.46, 3.67], "Hf24": [1.04, -0.06, 10.47], "Hf25": [4.26, 10.21, 10.06], "Hf27": [3.43, 8.37, 4.54], "Hf29": [8.79, 0.98, 4.81], "Hf30": [7.84, 5.38, -0.04], "Hf31": [3.06, 10.59, 6.98], "Hf32": [6.12, 10.19, 3.41], "Hf35": [8.45, 3.46, 7.93], "O38": [10.24, 0.14, 3.39], "O39": [2.48, 10.73, 8.93], "O41": [3.49, 8.51, 10.91], "O42": [2.82, 8.82, 6.34], "O43": [6.45, 3.83, 7.88], "O44": [6.8, 6.32, 9.2], "O48": [9.07, 4.11, 0.97], "O49": [10.31, 5.94, 4.55], "O50": [10.21, 6.4, 1.99], "O54": [2.75, 10.14, 3.39], "O55": [0.41, 7.36, 6.95], "O56": [2.69, 6.45, 4.79], "O58": [3.97, 8.11, 2.46], "O59": [5.35, 10.33, 1.29], "O60": [8.91, 9.79, -0.38], "O62": [7.69, 7.3, 4.9], "O63": [6.79, 8.22, 7.34], "O64": [9.8, 8.75, 5.1], "O66": [9.11, 2.92, 3.72], "O67": [0.43, 6.91, 9.98], "O68": [9.27, 8.85, 2.11], "O70": [5.08, 7.19, 4.88], "O71": [1.54, 7.46, 1.22], "O76": [7.7, 0.16, 2.92], "O80": [0.95, 4.15, 4.33], "O81": [4.94, 5.11, 3.17], "O82": [9.34, 8.13, 8.14], "O85": [6.47, 6.22, 1.3], "O86": [0.5, 9.83, 0.72], "O88": [6.43, 4.98, 5.14], "O91": [6.58, 8.39, 2.6], "O92": [1.99, 1.68, 3.32], "O94": [2.74, 11.08, 0.53], "O99": [4.99, 5.86, 7.1], "O100": [10.23, 0.98, 0.31], "O101": [0.47, 3.51, 1.69], "O102": [6.11, 4.2, -0.48], "O103": [8.15, 5.43, 3.19], "O104": [4.7, 9.93, 8.07], "O106": [8.77, 7.0, 10.58], "S108": [11.73, 8.63, 3.84]}}, {"charge": "0", "unpaired_electrons": 0, "lowest_of_the_charges_tried_at_fermi_levels": "above 2.59 eV and below 5.01 eV", "formation_energy_in_r2scan_ev": 4.33, "bonds_of_the_added_S": "Hf at 2.60, Hf at 2.61, Hf at 2.63, Hf at 2.66 Å", "unpaired_electrons_tried_in_either_method": [0], "starts": {"HSE06": 2, "r²SCAN": 18}, "largest_force_ev_per_angstrom": 0.022, "relaxed_positions_of_atoms_that_moved_over_0.15_angstrom": {"Hf1": [6.44, 6.54, 3.42], "Hf3": [10.42, 9.25, 6.85], "Hf5": [5.27, 8.01, 0.89], "Hf7": [2.41, 9.28, 1.62], "Hf9": [1.17, 11.14, 4.18], "Hf11": [7.68, 8.39, 9.36], "Hf13": [2.29, 2.55, 1.52], "Hf14": [10.48, 7.86, 0.68], "Hf20": [6.97, 6.37, 6.56], "Hf22": [9.44, 7.58, 3.76], "Hf24": [1.03, -0.07, 10.48], "Hf25": [4.25, 10.21, 10.07], "Hf27": [3.43, 8.38, 4.5], "Hf29": [8.82, 0.98, 4.82], "Hf30": [7.84, 5.39, -0.05], "Hf31": [3.05, 10.57, 6.98], "Hf32": [6.13, 10.2, 3.4], "Hf35": [8.45, 3.47, 7.92], "O38": [10.27, 0.11, 3.4], "O39": [2.47, 10.72, 8.93], "O41": [3.48, 8.53, 10.92], "O42": [2.83, 8.8, 6.33], "O43": [6.45, 3.84, 7.88], "O44": [6.8, 6.32, 9.22], "O46": [9.43, 11.1, 6.31], "O48": [9.07, 4.11, 0.95], "O49": [10.27, 5.93, 4.57], "O50": [10.23, 6.4, 2.02], "O54": [2.86, 10.25, 3.38], "O55": [0.39, 7.37, 6.92], "O56": [2.7, 6.44, 4.77], "O58": [3.96, 8.1, 2.45], "O59": [5.36, 10.34, 1.28], "O60": [8.88, 9.81, -0.38], "O62": [7.71, 7.25, 4.86], "O63": [6.79, 8.22, 7.33], "O64": [9.6, 8.86, 5.21], "O66": [9.1, 2.89, 3.7], "O67": [0.4, 6.88, 9.97], "O68": [9.27, 8.85, 2.11], "O70": [5.1, 7.18, 4.84], "O71": [1.56, 7.43, 1.15], "O75": [4.38, 6.2, 0.01], "O76": [7.72, 0.15, 2.92], "O78": [3.99, 3.4, 8.83], "O79": [9.27, 4.55, 9.49], "O80": [0.94, 4.16, 4.32], "O81": [4.95, 5.11, 3.15], "O82": [9.34, 8.12, 8.17], "O85": [6.47, 6.22, 1.28], "O86": [0.48, 9.81, 0.71], "O88": [6.43, 4.96, 5.12], "O89": [9.22, 2.39, 6.47], "O91": [6.55, 8.39, 2.58], "O92": [2.0, 1.69, 3.32], "O94": [2.72, 11.09, 0.55], "O99": [5.0, 5.87, 7.07], "O100": [10.23, 0.98, 0.31], "O101": [0.47, 3.52, 1.69], "O102": [6.11, 4.19, -0.49], "O103": [8.14, 5.35, 3.15], "O104": [4.69, 9.94, 8.07], "O106": [8.75, 7.02, 10.63], "S108": [11.86, 8.56, 3.68]}}, {"charge": "−1", "unpaired_electrons": 1, "carriers": "on or beside the defect", "lowest_of_the_charges_tried_at_fermi_levels": "above 5.01 eV", "formation_energy_in_r2scan_ev": 8.48, "correction_included_in_hse06_ev": 0.01, "bonds_of_the_added_S": "Hf at 2.60, Hf at 2.61, Hf at 2.63, Hf at 2.63 Å", "atoms_with_most_spin": [{"atom": "Hf9", "spin": 0.38, "from_the_added_atom_angstrom": 2.6, "bonds": "O at 2.10, O at 2.12, O at 2.12, O at 2.14, O at 2.49, O at 2.53, S at 2.60 Å"}, {"atom": "Hf7", "spin": 0.21, "from_the_added_atom_angstrom": 2.6, "bonds": "O at 2.08, O at 2.13, O at 2.14, O at 2.18, O at 2.19, O at 2.20, S at 2.63 Å"}], "unpaired_electrons_tried_in_either_method": [1], "starts": {"HSE06": 1, "r²SCAN": 15}, "largest_force_ev_per_angstrom": 0.042, "relaxed_positions_of_atoms_that_moved_over_0.15_angstrom": {"Hf1": [6.43, 6.56, 3.41], "Hf3": [10.41, 9.24, 6.84], "Hf5": [5.22, 8.03, 0.89], "Hf7": [2.36, 9.36, 1.68], "Hf9": [1.19, 11.16, 4.0], "Hf11": [7.67, 8.39, 9.38], "Hf13": [2.32, 2.43, 1.47], "Hf14": [10.52, 7.84, 0.68], "Hf15": [1.0, 5.82, 5.67], "Hf20": [6.97, 6.39, 6.55], "Hf22": [9.44, 7.56, 3.74], "Hf24": [1.03, -0.08, 10.47], "Hf25": [4.24, 10.24, 10.08], "Hf27": [3.41, 8.35, 4.52], "Hf29": [8.8, 0.98, 4.83], "Hf30": [7.84, 5.39, -0.04], "Hf31": [3.02, 10.51, 6.96], "Hf32": [6.03, 10.19, 3.42], "Hf35": [8.47, 3.47, 7.92], "O38": [10.14, 0.13, 3.42], "O39": [2.47, 10.7, 8.94], "O41": [3.45, 8.61, 10.94], "O42": [2.82, 8.72, 6.36], "O43": [6.47, 3.85, 7.89], "O44": [6.78, 6.33, 9.25], "O46": [9.4, 11.09, 6.32], "O48": [9.1, 4.11, 0.95], "O49": [10.27, 5.91, 4.57], "O50": [10.27, 6.37, 2.03], "O53": [7.73, 0.68, 11.45], "O54": [2.98, 10.18, 3.49], "O55": [0.37, 7.35, 6.92], "O56": [2.7, 6.4, 4.74], "O58": [3.96, 8.09, 2.46], "O59": [5.32, 10.36, 1.29], "O60": [8.84, 9.82, -0.36], "O62": [7.7, 7.25, 4.85], "O63": [6.79, 8.23, 7.34], "O64": [9.57, 8.83, 5.21], "O66": [9.11, 2.91, 3.69], "O67": [0.41, 6.85, 9.97], "O68": [9.3, 8.84, 2.1], "O70": [5.1, 7.17, 4.85], "O71": [1.59, 7.43, 1.17], "O76": [7.61, 0.13, 2.85], "O78": [4.0, 3.39, 8.82], "O79": [9.26, 4.55, 9.49], "O80": [0.94, 4.14, 4.34], "O81": [4.94, 5.11, 3.15], "O82": [9.34, 8.12, 8.19], "O85": [6.45, 6.22, 1.28], "O86": [0.51, 9.73, 0.56], "O88": [6.44, 4.96, 5.12], "O89": [9.24, 2.39, 6.46], "O91": [6.54, 8.41, 2.58], "O92": [2.07, 1.72, 3.34], "O94": [2.72, 11.21, 0.58], "O99": [5.01, 5.87, 7.08], "O102": [6.1, 4.19, -0.49], "O103": [8.14, 5.39, 3.13], "O104": [4.7, 9.98, 8.08], "O106": [8.76, 7.01, 10.64], "S108": [11.85, 8.55, 3.71]}}]}